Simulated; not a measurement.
{"material": "amorphous SiO₂/largely crystalline HfO₂ with an oxide layer of Th, at 10.9×10¹⁴ cations/cm²", "family": "thinner and thicker dipole layers between amorphous silica and largely crystalline hafnia", "design": {"dopant": "Th", "codopant": null, "share": 50, "cations": 12}, "added_cations_1e14_per_cm2": {"Th": 10.88}, "method": "Learned potentials made this structure. NEP89 quenched the two films, and PET-MAD relaxed them, and then, with every mass set to 25 u, melted the middle of the stack at 5000 K, held it at 3200 K for 4.5 ps, cooled it to 1400 K in 9 ps and then to 100 K, and relaxed it. r²SCAN at 500 eV (PAW, Γ point, dipole correction) then relaxed it for up to 12 steps, towards 0.12 eV/Å. Atoms tagged 0 stayed where the potentials put them, and those tagged 2 moved as one body. The undoped stacks' and crystalline oxides' values were calculated beforehand in the DFT code, with the same PAW files. A threshold shift is the vacuum step of a blank, which is the same stack with a layer of HfO₂, less this stack's. The blank's layer has as many cations as this one. What HSE06 adds to the blank is taken from a blank with eight. No cell was tested for whether bonds still join the silica to the hafnia.", "check_against_measurements": "At this dose the method failed its check. With La, Al and Y, mean shifts from the blank were 0.37 V off, where predicting no shift gives 0.29, though the three came out in the measured order. From the stack with no layer, which wasn't the check's zero, they were 0.20 V off. The measured values were interpolated or scaled from other doses, and the other elements and quantities are unchecked at this one. No measured shift was compared for Th.", "limits": "There is no silicon channel, gate metal or fixed charge, and the layer was put at the interface by hand. The potentials have no explicit long-range electrostatics. PET-MAD's energies favour large dipoles more than r²SCAN's do, so it probably exaggerates differences between layers. The slab's free faces can set its gap. The melt's height is fixed by an assumed volume for each oxide, which the added thickness mostly repeats.", "note": "This is one small glass. Its step scatters from glass to glass by 0.6 to 1.2 V, depending on the layer, so only the mean of many is a prediction. A state's shares are as the DFT code divides it among the atoms, and another division would give other shares.", "zero_of_the_shifts": "The blank only adds HfO₂ to HfO₂, which should shift nothing, yet its vacuum step lies 0.41 ± 0.05 V from that of the stack with no layer, for an unknown cause. So the zero of these shifts is unsure by about that much, and those from the blank were mostly more negative than the measured ones.", "threshold_shift_of_all_cells_V": {"mean": -0.515, "standard_error": 0.069, "cells": 127, "mean_from_the_stack_with_no_layer": -0.105}, "r2SCAN": {"vacuum_step_hafnia_less_silica_eV": -0.96, "slab_gap_eV": 3.977, "highest_filled_state_shares": {"Si": 0.0, "O": 0.93, "Hf": 0.06, "Th": 0.01}, "lowest_empty_state_shares": {"Si": 0.0, "O": 0.39, "Hf": 0.6, "Th": 0.0}, "threshold_shift_V": -0.76, "largest_force_left_eV_per_angstrom": 0.137, "dopants": {"Th": {"effective_coordination_number": 5.84, "oxygen_bond_angstrom": 2.346, "share_of_its_oxygens_on_Si": 0.43, "share_of_its_oxygens_on_Hf": 0.43}}, "Si_O_Si_bridges": 39, "oxygens_on_one_Si": 18, "O_O_bonds": 0}, "structure_from_the_learned_potentials": {"cell_angstrom": [10.5, 10.5, 32.0], "elements": "Si O O Si Si O O O O Si O O O Si O Si O Si O O O O Si O Si Si Si Si O O Si O O O Si Si Si Si O O O O Si O O O Si O O O O O O O O Si O O O O O O O O O Si O Si O Si O Si O O O Hf O O Hf O Hf Hf Hf O O Hf Hf O Hf O O O Hf O Hf O O O O O Hf Hf O O Hf O Hf O O O O O O Hf Hf O O Hf O O O O O Hf O Hf O O O Hf O Hf O O O Hf Hf O O Hf O O O O O O O O Th O Th Th O Th O O O Th O O O O O O O Th Th Th O O Th O O Th Th O O Th O O", "tags": "011110101110101011011100011100110011010010000101001111111101111000100001212211212121211222211211112122212211112111122122121122222212211212112121111111111111111111111111111111111111", "positions_angstrom": [[6.169, 8.598, 8.704], [9.609, 1.56, 12.608], [10.328, 3.161, 9.973], [8.393, 0.912, 11.731], [2.126, 5.541, 16.987], [3.147, 6.063, 6.944], [1.774, 4.881, 10.984], [7.966, 6.501, 6.201], [5.259, 8.557, 10.11], [8.873, 6.256, 12.513], [0.876, 2.466, 14.297], [3.481, 0.656, 8.364], [2.305, 10.013, 17.516], [1.668, 5.991, 7.635], [5.347, 7.557, 12.653], [1.436, 3.488, 6.335], [3.485, 9.353, 12.025], [0.668, 1.576, 12.927], [7.749, 8.847, 8.895], [0.213, 7.365, 17.958], [5.156, 1.134, 10.393], [1.39, 7.316, 11.808], [9.06, 3.06, 6.681], [9.16, 4.525, 7.325], [2.323, 1.757, 8.552], [1.346, 3.398, 10.55], [0.847, 1.943, 15.864], [2.121, 6.433, 10.684], [2.502, 4.258, 5.322], [5.231, 5.897, 5.544], [8.274, 7.382, 9.681], [8.804, 9.335, 16.212], [0.892, 1.212, 9.073], [1.892, 6.64, 9.114], [4.464, 8.197, 11.453], [9.742, 4.395, 16.511], [6.396, 6.218, 6.688], [2.848, 10.087, 13.342], [6.425, 4.864, 7.626], [9.197, 1.808, 7.714], [7.822, 5.014, 12.372], [5.918, 7.503, 7.544], [6.14, 3.351, 7.048], [2.119, 2.193, 6.999], [5.834, 2.175, 8.118], [2.616, 2.926, 9.622], [3.899, 4.96, 5.972], [0.573, 7.687, 14.352], [10.445, 3.09, 5.741], [4.702, 3.563, 6.299], [10.096, 0.285, 18.831], [1.312, 0.1, 12.994], [1.535, 2.534, 11.936], [0.66, 5.173, 16.378], [3.702, 6.764, 10.943], [5.79, 2.374, 11.2], [8.025, 9.967, 12.229], [8.856, 0.939, 10.169], [7.493, 2.953, 6.166], [10.266, 2.815, 16.76], [9.031, 7.194, 11.129], [3.618, 0.915, 13.864], [5.2, 5.014, 13.95], [9.209, 6.753, 8.532], [0.376, 6.528, 6.714], [5.028, 0.92, 8.783], [10.322, 5.64, 12.924], [9.854, 1.72, 9.197], [5.696, 10.062, 8.283], [9.309, 6.097, 7.084], [1.32, 4.409, 7.695], [1.091, 6.608, 13.29], [7.366, 10.191, 24.86], [7.814, 8.006, 18.539], [2.112, 2.456, 26.626], [5.616, 3.827, 25.15], [2.596, 7.034, 16.605], [7.218, 0.645, 19.147], [3.868, 6.411, 26.253], [2.693, 0.959, 22.539], [2.116, 3.826, 25.153], [3.578, 7.125, 22.488], [9.115, 9.078, 25.153], [6.044, 0.993, 21.874], [5.618, 5.266, 26.676], [7.405, 2.466, 22.53], [5.554, 1.746, 19.82], [7.364, 7.666, 24.669], [0.368, 6.412, 26.253], [0.363, 7.664, 24.668], [9.116, 7.707, 26.626], [5.643, 6.401, 22.347], [3.771, 3.142, 17.451], [5.617, 0.016, 26.676], [2.267, 3.874, 20.388], [7.301, 2.991, 16.93], [8.99, 6.442, 22.107], [9.09, 1.345, 22.239], [2.113, 7.706, 26.628], [4.831, 8.705, 17.43], [2.115, 9.076, 25.154], [7.367, 6.412, 26.252], [3.86, 7.664, 24.67], [0.582, 10.322, 21.644], [0.366, 1.163, 26.251], [0.366, 10.19, 24.862], [0.067, 5.082, 22.434], [5.251, 3.714, 18.683], [4.766, 1.345, 17.869], [0.983, 2.262, 20.736], [0.362, 2.414, 24.666], [4.172, 0.27, 20.208], [2.503, 2.416, 18.844], [0.443, 8.374, 22.466], [7.305, 7.537, 22.624], [9.116, 0.016, 26.676], [3.859, 2.414, 24.667], [6.807, 4.718, 17.918], [0.367, 4.942, 24.863], [2.116, 0.015, 26.677], [1.612, 3.709, 22.75], [5.613, 2.457, 26.622], [2.364, 8.874, 23.052], [5.426, 4.631, 21.212], [2.118, 5.264, 26.678], [3.866, 1.163, 26.251], [9.113, 2.457, 26.622], [3.866, 4.941, 24.863], [5.613, 7.707, 26.624], [9.116, 3.828, 25.15], [9.084, 3.805, 23.048], [7.366, 1.164, 26.249], [3.865, 10.19, 24.863], [0.407, 4.95, 20.503], [4.144, 3.052, 20.846], [5.615, 9.078, 25.152], [4.284, 10.297, 22.189], [7.361, 2.416, 24.666], [5.879, 3.796, 22.996], [0.846, 1.67, 22.622], [9.117, 5.266, 26.676], [9.035, 8.954, 23.024], [7.367, 4.943, 24.86], [5.581, 8.955, 23.113], [8.92, 4.935, 17.819], [7.548, 1.084, 15.034], [1.486, 6.59, 22.487], [2.485, 4.866, 18.427], [7.671, 9.166, 14.286], [6.929, 3.182, 20.667], [4.186, 10.472, 16.197], [4.461, 6.909, 15.082], [10.319, 8.313, 20.56], [0.738, 8.681, 16.328], [3.232, 4.67, 16.076], [8.259, 7.183, 13.68], [3.99, 8.419, 21.068], [9.336, 6.667, 19.456], [8.813, 4.389, 15.213], [2.87, 9.093, 14.657], [2.46, 5.813, 13.742], [6.9, 6.567, 9.94], [3.523, 5.496, 21.162], [7.211, 8.595, 20.971], [0.188, 0.51, 15.922], [8.819, 10.237, 20.717], [1.838, 0.385, 19.574], [8.54, 0.859, 17.176], [5.908, 5.853, 16.643], [4.857, 3.037, 12.362], [3.364, 3.437, 14.02], [6.556, 5.801, 19.698], [2.412, 2.086, 16.187], [5.775, 8.045, 19.213], [5.826, 5.412, 11.511], [4.884, 2.728, 15.543], [5.592, 8.938, 14.987], [6.991, 3.215, 14.646], [7.128, 1.912, 12.055], [6.142, 3.627, 10.287]]}, "structure_after_r2SCAN": {"cell_angstrom": [10.5, 10.5, 32.0], "elements": "Si O O Si Si O O O O Si O O O Si O Si O Si O O O O Si O Si Si Si Si O O Si O O O Si Si Si Si O O O O Si O O O Si O O O O O O O O Si O O O O O O O O O Si O Si O Si O Si O O O Hf O O Hf O Hf Hf Hf O O Hf Hf O Hf O O O Hf O Hf O O O O O Hf Hf O O Hf O Hf O O O O O O Hf Hf O O Hf O O O O O Hf O Hf O O O Hf O Hf O O O Hf Hf O O Hf O O O O O O O O Th O Th Th O Th O O O Th O O O O O O O Th Th Th O O Th O O Th Th O O Th O O", "tags": "011110101110101011011100011100110011010010000101001111111101111000100001212211212121211222211211112122212211112111122122121122222212211212112121111111111111111111111111111111111111", "positions_angstrom": [[6.169, 8.598, 8.704], [9.647, 1.606, 12.68], [10.33, 3.184, 9.926], [8.447, 0.922, 11.784], [2.429, 5.778, 16.899], [3.147, 6.063, 6.944], [1.762, 4.898, 10.968], [7.966, 6.501, 6.201], [5.269, 8.571, 10.104], [8.92, 6.32, 12.527], [1.018, 2.559, 14.279], [3.481, 0.656, 8.364], [2.718, 10.18, 17.47], [1.668, 5.991, 7.635], [5.382, 7.496, 12.586], [1.436, 3.488, 6.335], [3.555, 9.362, 12.045], [0.724, 1.641, 12.943], [7.749, 8.847, 8.895], [0.752, 7.458, 17.886], [5.204, 1.112, 10.385], [1.433, 7.379, 11.758], [9.06, 3.06, 6.681], [9.16, 4.525, 7.325], [2.323, 1.757, 8.552], [1.342, 3.42, 10.513], [1.073, 2.106, 15.876], [2.141, 6.439, 10.676], [2.502, 4.258, 5.322], [5.231, 5.897, 5.544], [8.294, 7.412, 9.679], [9.144, 9.412, 16.19], [0.892, 1.212, 9.073], [1.892, 6.64, 9.114], [4.478, 8.177, 11.429], [10.056, 4.572, 16.466], [6.396, 6.218, 6.688], [2.963, 10.222, 13.317], [6.425, 4.864, 7.626], [9.197, 1.808, 7.714], [7.894, 5.06, 12.369], [5.918, 7.503, 7.544], [6.14, 3.351, 7.048], [2.119, 2.193, 6.999], [5.834, 2.175, 8.118], [2.623, 2.955, 9.586], [3.899, 4.96, 5.972], [0.764, 7.801, 14.321], [10.445, 3.09, 5.741], [4.702, 3.563, 6.299], [10.419, 0.596, 18.816], [1.396, 0.172, 12.999], [1.542, 2.546, 11.88], [0.981, 5.329, 16.273], [3.73, 6.754, 10.896], [5.876, 2.343, 11.173], [8.194, 9.945, 12.263], [8.862, 0.986, 10.21], [7.493, 2.953, 6.166], [10.536, 3.0, 16.787], [9.046, 7.233, 11.122], [3.753, 1.082, 13.699], [5.364, 4.956, 13.79], [9.209, 6.753, 8.532], [0.376, 6.528, 6.714], [5.028, 0.92, 8.783], [10.389, 5.747, 12.934], [9.854, 1.72, 9.197], [5.696, 10.062, 8.283], [9.309, 6.097, 7.084], [1.32, 4.409, 7.695], [1.191, 6.682, 13.26], [7.798, 10.543, 24.835], [8.473, 8.652, 18.898], [2.544, 2.808, 26.6], [6.048, 4.179, 25.125], [2.983, 7.229, 16.43], [7.513, 0.913, 19.257], [4.3, 6.763, 26.228], [3.011, 1.353, 22.714], [2.548, 4.178, 25.127], [4.068, 7.512, 22.437], [9.547, 9.429, 25.128], [6.35, 1.391, 21.943], [6.05, 5.618, 26.651], [7.787, 2.802, 22.481], [5.844, 2.06, 19.815], [7.796, 8.017, 24.644], [0.8, 6.764, 26.228], [0.795, 8.016, 24.643], [9.548, 8.059, 26.601], [6.093, 6.768, 22.237], [4.103, 3.392, 17.38], [6.05, 0.368, 26.65], [2.684, 4.23, 20.346], [7.623, 3.115, 16.995], [9.344, 6.719, 21.986], [9.451, 1.666, 22.189], [2.545, 8.058, 26.603], [5.725, 9.406, 17.554], [2.547, 9.428, 25.129], [7.8, 6.764, 26.227], [4.292, 8.016, 24.644], [1.009, 10.673, 21.571], [0.798, 1.515, 26.225], [0.798, 10.542, 24.837], [0.517, 5.445, 22.435], [5.554, 4.007, 18.664], [5.065, 1.628, 17.863], [1.415, 2.62, 20.71], [0.794, 2.766, 24.641], [4.412, 0.684, 20.297], [2.888, 2.76, 18.822], [0.94, 8.754, 22.436], [7.774, 7.822, 22.635], [9.548, 0.367, 26.651], [4.291, 2.766, 24.642], [7.16, 4.904, 17.878], [0.8, 5.293, 24.838], [2.548, 0.367, 26.652], [2.012, 4.078, 22.726], [6.045, 2.809, 26.596], [2.856, 9.269, 23.006], [5.829, 4.974, 21.159], [2.551, 5.616, 26.653], [4.298, 1.515, 26.226], [9.545, 2.809, 26.597], [4.298, 5.292, 24.838], [6.046, 8.059, 26.599], [9.548, 4.18, 25.125], [9.541, 4.142, 23.026], [7.799, 1.516, 26.224], [4.297, 10.542, 24.838], [0.839, 5.321, 20.496], [4.528, 3.414, 20.871], [6.047, 9.43, 25.127], [4.588, 10.704, 22.274], [7.793, 2.768, 24.641], [6.317, 4.195, 22.959], [1.185, 2.04, 22.584], [9.549, 5.618, 26.651], [9.501, 9.236, 22.998], [7.799, 5.295, 24.835], [5.848, 9.272, 23.124], [9.257, 5.197, 17.755], [7.545, 1.062, 15.202], [1.939, 6.962, 22.492], [2.854, 5.18, 18.346], [7.887, 9.264, 14.366], [7.297, 3.523, 20.608], [4.591, 10.679, 16.162], [4.735, 6.884, 14.866], [10.822, 8.564, 20.556], [1.102, 8.874, 16.245], [3.514, 4.859, 15.968], [8.292, 7.24, 13.693], [4.418, 8.774, 20.987], [9.849, 6.916, 19.411], [9.104, 4.49, 15.184], [3.043, 9.351, 14.693], [2.566, 5.859, 13.634], [6.916, 6.596, 9.885], [3.949, 5.87, 21.114], [7.483, 9.072, 21.181], [0.43, 0.668, 15.957], [9.214, 10.466, 20.698], [2.173, 0.726, 19.463], [8.729, 0.905, 17.238], [6.34, 5.673, 16.318], [4.794, 3.122, 12.106], [3.476, 3.477, 13.932], [6.972, 6.197, 19.515], [2.639, 2.306, 16.16], [6.246, 8.496, 19.381], [5.913, 5.344, 11.396], [5.084, 2.782, 15.456], [5.756, 8.892, 14.978], [7.176, 3.418, 14.766], [7.118, 1.834, 12.142], [6.457, 3.524, 10.274]]}, "run_times": ["melt and quench of 2 cells with the learned potential PET-MAD, 64 runs (180 atoms): 2,198 to 5,347 s each on 4 vCPUs (AMD EPYC, Intel Xeon).", "r²SCAN relaxation, 127 runs (180 atoms): 214 to 1,680 s each on 16 vCPUs (AMD EPYC, Intel Xeon).", "HSE06 single point, 4 runs (180 atoms): 546 to 1,137 s each on 16 vCPUs (AMD EPYC, Intel Xeon)."]}